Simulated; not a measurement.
{"material": "amorphous Sc₀.₈Nd₀.₂O₁.₂₉N₀.₁₄ on 4H-SiC", "family": "amorphous insulators on GaN and silicon carbide", "design": {"channel": "4H-SiC", "host": "Sc", "guest": "Nd", "share": 0.2, "nitrogen": 0.1}, "what": "band alignment of amorphous Sc₀.₈Nd₀.₂O₁.₂₉N₀.₁₄ on 4H-SiC(0001)", "method": "The line-up is the mean of 10 stacks in r²SCAN, and the insulator's edges are the median of 6 vibrating cells in dielectric-dependent PBE0. All were quenched with the learned potential PET-MAD. The channel's edges are HSE06's, with spin–orbit coupling. The code is our DFT code, but for the channel's lattice and spin–orbit shift and the permittivity, which are VASP's. The interfaces are abrupt, with no interlayer. A stack has a gap if r²SCAN gives it over 0.3 eV at its one k-point. The others are averaged in, and the barriers are unsound if they are the majority. The optical permittivity is from r²SCAN in VASP.", "check_against_measurements": {"summary": "Barriers for holes were compared with 18 photoemission values from three groups, mostly of simple oxides on GaN. A change of insulator within one group's values was 0.63 eV off, against 1.03 eV for predicting no change, but among the metal oxides alone it was hardly better than predicting no change. Barriers for electrons failed the same check (1.6 eV off, no better than no change), and oxynitrides, the interface's own dipole and the other properties are unchecked.", "properties": {"barrier for holes": {"bar": "missed, with an error in a change of 0.63 eV, where 0.5 was allowed and predicting no change gives 1.03", "least_change_taken_as_resolved": "0.65 eV"}}, "failed": {"barrier for electrons": "an error in a change of 1.63 eV, against a bar of 0.50 and 1.60 for predicting no change"}}, "known_limit": "Against 12 measured cases on GaN and SiC, ten of this method's conduction edges were within about 0.8 eV, as often high as low. MgO's was about 3 eV too low, and that of an oxide of Al and Ti 1.5 eV too high. So a change in the barrier for electrons between insulators was no better than predicting none. Where our DFT code holds a lanthanide's 4f shell in the core, it uses pslibrary's PAW files with an added f projector. That projector was set by agreement with VASP, so a repeat in VASP isn't wholly independent.", "caveats": ["The learned potential treated Nd as La. DFT has Nd with its 4f shell in the core, so the edges leave out any 4f levels.", "By our own rule, a cell is partly crystallised if its cations' strongest Bragg peak is over half a perfect crystal's. Glassy ones have 0.15 to 0.4 of it, and some lie between.", "The hybrid's gaps of these glasses can miss those of real films by about 2 eV either way. Silica's is 9.9 eV against a measured 8.9 (Afanas'ev and Stesmans, 2000), and MgO's barriers on GaN are 2.3 eV for holes and 0.1 for electrons, against a measured 1.2 and 2.8 (Supardan and colleagues, 2019)."], "percent_of_stacks_with_a_gap": 100.0, "channel_gap_ev": 3.137, "values": {"electron_barrier_ev": 0.462, "hole_barrier_ev": 1.186, "insulator_gap_ev": 4.786}, "standard_errors_of_sampling": {"electron_barrier_ev": 0.162, "hole_barrier_ev": 0.156, "insulator_gap_ev": 0.079}, "partly_crystallised_but_counted_with_the_rest": {"stacks": "1 of 10", "cells_of_the_glass": "0 of 6"}, "definitions": "The barrier for holes is the channel's valence edge less the insulator's, and that for electrons is the insulator's conduction edge less the channel's. By our own rule, the glass's valence edge passes over one filled level for every 20 anions, which in oxides usually puts it 0.2 to 0.7 eV under the highest, and with nitrogen can put it further. Its conduction edge passes over up to as many empty levels that are spread over fewer than ten atoms.", "run_times": ["r²SCAN and HSE06 on the channel's crystal in our DFT code (8 atoms): 8 s on 16 vCPUs (Intel Xeon).", "melt, quench and vibrations of the glass with PET-MAD, 6 runs (107 atoms): 1,344 to 2,649 s each on 4 vCPUs (AMD EPYC, Intel Xeon).", "r²SCAN relaxation of the glass in our DFT code, 6 runs (107 atoms): 160 to 1,058 s each on 16 vCPUs (AMD EPYC, Intel Xeon).", "levels of the glass in our DFT code, once with HSE06 and twice with dielectric-dependent PBE0, 6 runs (107 atoms): 272 to 706 s each on 16 vCPUs (AMD EPYC, Intel Xeon).", "melt and quench of the insulator on the channel with PET-MAD, 10 runs (279 atoms): 768 to 2,705 s each on 16 vCPUs (AMD EPYC, Intel Xeon).", "r²SCAN relaxation of the stack in our DFT code, 10 runs (375 atoms): 224 to 622 s each on 16 vCPUs (AMD EPYC, Intel Xeon)."]}